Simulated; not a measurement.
{"formula": "Sc6Cu2Ga", "space_group": "Immm", "property": "electric field gradients and quadrupole couplings", "method": {"name": "r²SCAN", "program": "dft", "known_error": "In our tests on 74 crystals, none a known magnet or with a U, 83 quadrupole couplings lay typically 10% from the measured ones, but small ones can be far off, and in four salts with nearly degenerate d orbitals Fe's Mössbauer splittings were mostly 1.6 to 3 times too large."}, "notes": ["The gradients are for atoms at rest. Vzz is the tensor's principal value of largest size. A coupling is the size of eQVzz/h, for the isotope's tabulated quadrupole moment Q (Stone, IAEA, INDC(NDS)-0833, 2021). A site's number counts its element's sites in the structure's order.", "The gradients are those of the magnetic state, whose order, uneven filling of the orbitals or slight distortion can give a site a gradient or an asymmetry that the structure's symmetry forbids. Where it makes a site's atoms differ, the largest is given. An NQR line leaves out the hyperfine field of that order, which would split it."], "caution": "Some of these results are doubtful; see the notes after them.", "values": {"sites": {"Sc1": {"Vzz_1e21_V_per_m2": -0.58, "asymmetry": 0.92, "isotope": "45Sc", "quadrupole_coupling_size_MHz": 3.09, "highest_NQR_line_MHz": 0.602}, "Sc2": {"Vzz_1e21_V_per_m2": -1.87, "asymmetry": 0.65, "isotope": "45Sc", "quadrupole_coupling_size_MHz": 9.93, "highest_NQR_line_MHz": 2.03}, "Sc3": {"Vzz_1e21_V_per_m2": -3.71, "asymmetry": 0.58, "isotope": "45Sc", "quadrupole_coupling_size_MHz": 19.8, "highest_NQR_line_MHz": 4.08}, "Cu1": {"Vzz_1e21_V_per_m2": 8.15, "asymmetry": 0.79, "Vzz_axis": "along c", "isotope": "63Cu", "quadrupole_coupling_size_MHz": 43.3, "highest_NQR_line_MHz": 23.8}, "Cu2": {"Vzz_1e21_V_per_m2": -3.2, "asymmetry": 0.36, "Vzz_axis": "along a", "isotope": "63Cu", "quadrupole_coupling_size_MHz": 17.0, "highest_NQR_line_MHz": 8.71}, "Ga1": {"Vzz_1e21_V_per_m2": -0.73, "asymmetry": 0.66, "isotope": "69Ga", "quadrupole_coupling_size_MHz": 3.0, "highest_NQR_line_MHz": 1.61}, "Ga2": {"Vzz_1e21_V_per_m2": 3.39, "asymmetry": 0.85, "isotope": "69Ga", "quadrupole_coupling_size_MHz": 14.0, "highest_NQR_line_MHz": 7.81}}}, "structure": {"cell": {"a": 8.872, "b": 8.946, "c": 9.205}, "sites": [["Sc", "8l", 0, 0.2126, 0.1773], ["Sc", "8m", 0.2975, 0, 0.237], ["Sc", "8n", 0.3181, 0.2779, 0], ["Cu", "4e", 0.1405, 0, 0], ["Cu", "4i", 0, 0, 0.3712], ["Ga", "2b", 0, 0.5, 0.5], ["Ga", "2d", 0.5, 0, 0.5]], "relaxed_in": "r²SCAN", "starting_structure": "a calculated one from the Alexandria database"}, "ground_state": {"method": "r²SCAN", "program": "dft", "energy_above_hull_meV_per_atom": 37, "magnetic_order": "ferromagnetic", "kind_of_order_is_decided_in_this_method": false}, "notes_on_the_results": {"notes": ["By Löwdin's projections, Cu1's d orbitals hold 9.65 electrons, and dxy + dx²−y² − (dxz + dyz)/2 − dz² is +0.02, with z along the axis of Vzz; Cu2's d orbitals hold 9.66 electrons, and dxy + dx²−y² − (dxz + dyz)/2 − dz² is −0.01, with z along the axis of Vzz. These counts move charge from anions to cations, so they compare only between sites with like neighbours, and to about 0.03 electron. A positive imbalance makes Vzz more positive, but uneven p orbitals, which aren't counted, often outweigh it.", "At Sc1, Sc2, Sc3, Ga1 and Ga2, a coarser mesh of k-points may change the gradient by up to a quarter, or by 0.04 × 10²¹ V/m² where it is small.", "Where the asymmetry is near 1, Vzz's sign and axis say little.", "The remaining notes are on the crystal's structure and ground state.", "The magnetic order is undecided, since the lowest states are too close to rank with confidence. DFT often gives a metal weak moments that the real one lacks, so this one's may not be real."]}, "run_times": {"this_property": ["r²SCAN single point with electric field gradients, 2 runs (18 atoms, spin-polarised): 1.9 min (256 k-points) and 3.1 min (500 k-points) on 16 vCPUs (Intel Xeon).", "r²SCAN single point (18 atoms, 256 k-points, spin-polarised): 65 s on 16 vCPUs (AMD EPYC).", "Together these used 97 vCPU-minutes."]}}